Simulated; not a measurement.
{"formula": "LaInAl", "space_group": "Pnma", "property": "magnetic ground state among collinear orders", "method": {"name": "r²SCAN", "program": "dft", "known_error": "On metals with no moment on V to Ni or in an f shell in our tests, it told rightly whether a magnet has a net moment or is an antiferromagnet in 4 of 7, gave moments to 7 of 18 that have no magnetic order, and made weak magnets' moments several times too large. Its competing phases and elements may have used any of our builds. Put on one zero, their energies agreed within 0.13 meV per atom in nine of ten, but about one magnetic run in fifty ended in another state."}, "notes": ["The moments are spins alone, and a site's is that within a sphere whose radius is about 0.4 of its atom's shortest bond."], "caution": "Some of these results are doubtful; see the notes after them.", "structure": {"cell": {"a": 7.68, "b": 4.654, "c": 8.784}, "sites": [["La", "4c", 0.0027, 0.25, 0.1914], ["In", "4c", 0.1849, 0.25, 0.5848], ["Al", "4c", 0.2989, 0.25, 0.9087]], "relaxed_in": "r²SCAN", "starting_structure": "a calculated one from the Alexandria database"}, "values": {"magnetic_order": "ferromagnetic", "kind_of_order_is_decided_in_this_method": true, "net_moment_μB_per_formula_unit": 0.44, "magnetisation_T": 0.066, "site_moments_μB": {"La": 0.17}, "spin_polarisation_at_fermi_level_percent": -8, "list_of_orders": [{"order": "parallel spins", "energy_meV_per_magnetic_atom": 0}, {"order": "no moments", "energy_meV_per_magnetic_atom": 20}]}, "ground_state": {"method": "r²SCAN", "program": "dft", "energy_above_hull_meV_per_atom": 38}, "notes_on_the_results": {"notes": ["By their coarse meshes of k-points, the list's energies can be several meV off.", "The polarisation is averaged over about 0.1 eV, and is negative since it favours the minority spin.", "DFT often gives a metal weak moments that the real one lacks, so this one's may not be real.", "This is the lowest state found from 11 collinear starts. The list's distances and energies, per La, are from rougher runs with fewer k-points, on the structure relaxed from parallel spins. With the two compared states relaxed and with the full k-points, the best other state lies 17.7 meV per La higher."]}}